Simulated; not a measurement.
{"formula": "CsTc2F11", "space_group": "Ibam", "property": "magnetic ground state among collinear orders", "method": {"name": "r²SCAN", "program": "dft", "known_error": "On insulators without a U in our tests, it told rightly whether a magnet has a net moment or is an antiferromagnet in 124 of 135, missed measured ordered moments by 0.4 μB on average, and gave an order to 9 of 22 that really have none. Its competing phases and elements may have used any of our builds. Put on one zero, their energies agreed within 0.13 meV per atom in nine of ten, but about one magnetic run in fifty ended in another state."}, "notes": ["The moments are spins alone, and a site's is that within a sphere whose radius is about 0.4 of its atom's shortest bond. That holds only a third to three quarters of a 4d or 5d ion's spin.", "A label such as F2 counts that element's sites, in the structure's order."], "caution": "Some of these results are doubtful; see the notes after them.", "structure": {"cell": {"a": 9.274, "b": 10.35, "c": 10.736}, "sites": [["Cs", "4a", 0, 0, 0.25], ["Tc", "8j", 0.094, 0.3254, 0], ["F", "4d", 0.5, 0, 0], ["F", "8j", 0.3274, 0.6587, 0], ["F", "16k", -0.0335, 0.2744, 0.1225], ["F", "16k", 0.2203, 0.3842, 0.121]], "relaxed_in": "r²SCAN", "starting_structure": "a calculated one from the Alexandria database"}, "values": {"magnetic_order": "antiferromagnetic", "kind_of_order_is_decided_in_this_method": true, "net_moment_μB_per_formula_unit": 0.0, "site_moments_μB": {"Tc": [1.05, -1.05], "F2": [0.11, -0.11], "F3": [0.04, -0.04], "F4": [0.05, -0.05]}, "list_of_orders": [{"order": "spins opposed in all of the Tc–Tc pairs at 4.03 Å, none at 4.89 Å and none at 5.64 Å", "energy_meV_per_magnetic_atom": -18.3}, {"order": "the ground state's order (spins opposed in all of the Tc–Tc pairs at 4.03 Å, none at 4.89 Å and all at 5.64 Å)", "energy_meV_per_magnetic_atom": -18.2}, {"order": "spins opposed in all of the Tc–Tc pairs at 4.03 Å, all at 4.89 Å and all at 5.64 Å", "energy_meV_per_magnetic_atom": -16.6}, {"order": "spins opposed in all of the Tc–Tc pairs at 4.03 Å, all at 4.89 Å and none at 5.64 Å", "energy_meV_per_magnetic_atom": -16.6}, {"order": "parallel spins", "energy_meV_per_magnetic_atom": 0}]}, "ground_state": {"method": "r²SCAN", "program": "dft", "energy_above_hull_meV_per_atom": 0}, "notes_on_the_results": {"notes": ["By their coarse meshes of k-points, the list's energies can be several meV off.", "The crystal's relaxation moved far from the starting structure.", "Spins are opposed in all of the Tc–Tc pairs at 4.01 Å and in none at 4.89 Å. The spins form alternating (100) layers, 1.7 to 2.9 Å apart. The pairs that F bridges at over 140° are Tc–F–Tc at 4.01 Å (180°), all opposed.", "This is the lowest state found from 15 collinear starts. The list's distances and energies, per Tc, are from rougher runs with fewer k-points, on the structure relaxed from parallel spins. With the two compared states relaxed and with the full k-points, this state lies 19.0 meV per Tc below parallel spins. The list leaves out further states, from −8.3 up.", "Without a U, the gap in r²SCAN of a compound with moments on an open d shell can be several times too narrow."]}}